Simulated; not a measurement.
{"formula": "Ba2CaCuCr2F14", "space_group": "C2/c", "property": "magnetic ordering temperature, exchange couplings and magnons", "method": {"name": "r²SCAN+U (U = 3 eV on Cu and 1 eV on Cr) fit to collinear orders' energies, with a classical Monte Carlo", "program": "The DFT code and UppASD 6.0.2", "known_error": "On oxides and fluorides with a U it was mostly too low, and came within a quarter of the measured ordering temperature for 7 of 9 in our first test but only 1 of 11 in a second, where it gave 0.1 to 2 times the measured one, and it was far too high for a ferromagnetic iodide."}, "notes": ["These values belong to the calculated collinear order, which may well not be the real one, and another order would have others.", "The couplings are from the energies of collinear orders, with the relaxed crystal held. 13 runs were made, in cells of up to 80 atoms. The k-meshes have 12 to 24 points.", "The Curie–Weiss temperature is much rougher than an ordering temperature, and can have the wrong sign where couplings compete.", "With a U the couplings and magnons may still be too strong. Classical spins order too low, which can hide that in the temperature.", "The remaining notes are on the crystal's structure and ground state.", "In our tests on five chlorides and bromides, the gap in r²SCAN with a U was up to 1.5 eV too narrow. We have tested no fluoride, whose gap may be several eV too narrow.", "r²SCAN+U can choose the wrong magnetic order, or give one to a crystal that really has none."], "caution": "The crystal's structure or ground state is in some doubt; see the notes after the results.", "structure": {"cell": {"a": 13.777, "b": 5.326, "c": 14.718, "beta": 91.54}, "sites": [["Ba", "8f", 0.1901, 0.4389, 0.1201], ["Ca", "4e", 0, 0.9242, 0.25], ["Cu", "4a", 0, 0, 0], ["Cr", "8f", 0.1208, 0.4827, 0.3758], ["F", "8f", 0.0092, 0.4284, 0.6562], ["F", "8f", 0.0545, 0.0632, 0.1156], ["F", "8f", 0.085, 0.2952, 0.4816], ["F", "8f", 0.1233, 0.204, 0.2941], ["F", "8f", 0.132, 0.2279, 0.9533], ["F", "8f", 0.1598, 0.3025, 0.7778], ["F", "8f", 0.2478, 0.0777, 0.5918]], "relaxed_in": "r²SCAN+U (U = 3 eV on Cu and 1 eV on Cr)", "starting_structure": "a measured one from the Crystallography Open Database"}, "values": {"curie_temperature_K": null}, "ground_state": {"method": "r²SCAN+U", "program": "dft", "energy_above_hull_meV_per_atom": 0, "magnetic_order": "ferrimagnetic", "kind_of_order_is_decided_in_this_method": false}, "notes_on_the_results": {"notes": ["Without a U, this fit gave KCuF₃ five times its measured temperature, so with spins on Cu none of the figures below is given as a value.", "They are fitted to E = −Σ J e·e over pairs of unit vectors, so a positive J favours parallel spins. There are 7 couplings, out to 5.5 Å, which take in those of longer bonds. Of the couplings, 4 are too small to tell from none, and taken as none. The fit misses the energies by 0.02 meV per spin, where those energies span 6.0 meV per spin. The spins are Cu 1.0 and Cr 3.0 μB, by the orders' net moments.", "The chief couplings in meV, each with the first atom's number of such neighbours and how their spins lie: Cu–Cr −4.18 (2 at 3.59 Å, opposed), −0.26 (2 at 3.72 Å, opposed); Cr–Cr +0.05 (1 at 5.01 Å, parallel).", "All of one atom's couplings add up to: Cu +8.88, Cr +4.49 meV. In such a sum each counts as positive where it favours this order. In the model, parallel spins lie 5.9 meV per spin above this order, with the structure held.", "In the model this order is stable against every small turn, so no spiral, canting or other order lies lower.", "In a classical Monte Carlo (UppASD) it is disordered even at a twenty-fifth of the 24 K of mean field, so no ordering temperature or magnons are given. Its couplings of over a twentieth of the strongest join the spins only into chains. The Curie–Weiss temperature is −11 K. In a ferrimagnet the Curie–Weiss temperature describes only the susceptibility far above the transition, and says little about the transition itself.", "With the same couplings, quantum spins that all had one S would have mean-field and Curie–Weiss temperatures (S + 1)/S times as large as these classical ones. But the model's moments differ in size, and if the real spins do too, no such factor holds.", "The remaining notes are on the crystal's structure and ground state.", "The magnetic order is undecided, since the lowest states are too close to rank with confidence."]}, "run_times": {"this_property": ["r²SCAN+U single point, 13 runs (spin-polarised): from 21 s (40 atoms, 24 k-points) to 65 s (80 atoms, 12 k-points) on 16 vCPUs (AMD EPYC), summing to 9.2 min.", "UppASD, classical Heisenberg Monte Carlo temperature scan with the model's ground state and spin waves (6 spins and 10 couplings per cell, supercells of some thousands of spins): 8 s on 16 vCPUs (AMD EPYC).", "Together these used 2.5 vCPU-hours."]}}